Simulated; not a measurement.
{"formula": "C14H14B2CuN2O8S4", "space_group": "P-1", "property": "relaxed structure and formation energy", "method": {"name": "r²SCAN+rVV10", "program": "dft", "known_error": "On molecular and organic crystals with hydrogen in our tests, none with a Hubbard U, it put 14 formation energies 0.1 eV per atom below their measured enthalpies, and made volumes 5% too small, on average. Its competing phases and elements may have used any of our builds. Put on one zero, their energies agreed within 0.13 meV per atom in nine of ten, but about one magnetic run in fifty ended in another state."}, "notes": ["The hull is built from a list of measured and predicted phases of these elements, in the same method. Most of those were relaxed by a learned potential and then loosely by DFT, which in a few left the potential's cell as it was.", "In our tests the cohesive energies of 22 transition metals missed by 0.4 eV per atom on average, and a compound carries its elements' errors in proportion.", "The formation energy leaves out zero-point energy, which matters with so much hydrogen, and in our tests those of compounds rich in N–H bonds lay 0.06 to 0.19 eV per atom below their measured enthalpies.", "The cohesive energy is relative to free atoms, and not to free molecules.", "An organic compound can lie far above the hull and still keep, since its bonds change only over high barriers.", "The groups are judged by their atoms' distances, and leave out bonds to metals.", "A label such as H1 counts that element's sites, in the structure's order.", "Our list of phases has no other structure of this formula, so none was compared.", "Without a U, the gap in r²SCAN+rVV10 of a compound with moments on an open d shell can be several times too narrow.", "r²SCAN+rVV10 can choose the wrong magnetic order, or give one to a crystal that really has none."], "caution": "Some of these results are doubtful; see the notes after them.", "structure": {"cell": {"a": 3.738, "b": 9.873, "c": 13.408, "alpha": 100.13, "beta": 95.85, "gamma": 95.56}, "sites": [["N", "2i", 0.0398, 0.416, 0.7394], ["H", "2i", 0.1518, 0.6466, 0.1346], ["H", "2i", 0.1095, 0.8869, 0.6697], ["H", "2i", 0.1605, 0.5077, 0.786], ["H", "2i", 0.2284, 0.4741, 0.6121], ["H", "2i", 0.2738, 0.328, 0.362], ["H", "2i", 0.3712, 0.9295, 0.4226], ["H", "2i", 0.4324, 0.8775, 0.2375], ["Cu", "1a", 0, 0, 0], ["B", "2i", -0.0057, 0.2431, 0.4611], ["C", "2i", 0.068, 0.7322, 0.4229], ["C", "2i", 0.0779, 0.3921, 0.6397], ["C", "2i", 0.1386, 0.6768, 0.2157], ["C", "2i", 0.2539, 0.8302, 0.3774], ["C", "2i", 0.2903, 0.8026, 0.2738], ["C", "2i", 0.363, 0.2533, 0.1744], ["C", "2i", 0.5083, 0.2865, 0.0766], ["O", "2i", 0.1662, 0.8776, 0.5996], ["O", "2i", 0.2117, 0.3434, 0.4325], ["O", "2i", 0.2789, 0.6079, 0.9141], ["O", "2i", 0.4528, 0.3417, 0.2527], ["S", "2i", 0.0966, 0.1008, 0.1699], ["S", "2i", 0.3723, 0.1747, 0.9628]], "relaxed_in": "r²SCAN+rVV10", "before_relaxation": {"source": "a measured one from the Crystallography Open Database", "space_group": "P-1", "cell": {"a": 3.896, "b": 10.119, "c": 13.447, "alpha": 100.74, "beta": 94.97, "gamma": 97.65}, "sites": [["N", "2i", 0.0617, 0.4149, 0.7421], ["H", "2i", 0.1297, 0.6559, 0.1449], ["H", "2i", 0.1345, 0.8751, 0.6559], ["H", "2i", 0.1597, 0.4915, 0.7792], ["H", "2i", 0.2117, 0.4577, 0.6135], ["H", "2i", 0.2589, 0.3139, 0.377], ["H", "2i", 0.3436, 0.9089, 0.4145], ["H", "2i", 0.393, 0.8641, 0.2414], ["Cu", "1a", 0, 0, 0], ["B", "2i", 0, 0.2445, 0.4631], ["C", "2i", 0.0563, 0.7306, 0.4201], ["C", "2i", 0.0903, 0.3908, 0.6416], ["C", "2i", 0.1131, 0.676, 0.2145], ["C", "2i", 0.2391, 0.8257, 0.3747], ["C", "2i", 0.2699, 0.7997, 0.2713], ["C", "2i", 0.3511, 0.2539, 0.1719], ["C", "2i", 0.4994, 0.2842, 0.0749], ["O", "2i", 0.1626, 0.875, 0.5962], ["O", "2i", 0.2045, 0.3427, 0.4337], ["O", "2i", 0.29, 0.612, 0.916], ["O", "2i", 0.4377, 0.3424, 0.25], ["S", "2i", 0.0907, 0.1026, 0.1694], ["S", "2i", 0.3735, 0.1704, 0.9621]]}}, "values": {"formation_energy_eV_per_atom": -0.501, "energy_above_hull_meV_per_atom": 224, "cohesive_energy_eV_per_atom": 4.99, "band_gap_eV": 0.9, "gap_is_direct": false, "least_direct_gap_eV": 1.09, "density_g_per_cm3": 1.9, "volume_Å3_per_atom": 10.69, "magnetic_order": "ferromagnetic", "kind_of_order_is_decided_in_this_method": false, "net_moment_μB_per_formula_unit": 1.0, "covalent_groups_of_non_metals_per_formula_unit": {"C5H7BNO2": 2, "C2O2S2": 2}, "dimensions_of_bonding": 0, "is_polar": false, "nearest_neighbours_Å": {"H–O": 0.97, "N–H": 1.04, "H–C": 1.08, "C–O": 1.23, "B–O": 1.35, "C–C": 1.38, "C–S": 1.71, "Cu–S": 2.27}, "neighbours": {"N": "1 H at 1.04 Å and 2 C at 1.34 Å (C–N–C 123°)", "H1, H4, H6 and H7": "1 C at 1.08 Å", "H2": "1 O at 0.97 Å, facing 1 S at 2.34 Å (O–H···S 173°)", "H3": "1 N at 1.04 Å, facing 1 O at 1.81 Å (N–H···O 148°)", "H5": "1 O at 0.99 Å, facing 1 O at 1.69 Å (O–H···O 165°)", "Cu": "6 S (2 at 2.27, 2 at 2.30 and 2 at 3.09 Å) [CuS₄ square]", "B": "2 O at 1.35 and 1.36 Å (127° apart) and 1 C at 1.58 Å", "C1": "2 C at 1.39 and 1.40 Å (117° apart) and 1 B at 1.58 Å", "C2 and C3": "1 H at 1.08 Å, 1 N at 1.34 Å and 1 C at 1.38 to 1.39 Å (N–C–C 119 to 121°)", "C4 and C5": "1 H at 1.08 Å and 2 C at 1.38 to 1.40 Å (C–C–C 119 to 121°)", "C6 and C7": "1 O at 1.23 to 1.24 Å, 1 C at 1.54 Å and 1 S at 1.71 to 1.72 Å", "O1 and O2": "1 H at 0.97 to 0.99 Å and 1 B at 1.35 to 1.36 Å", "O3 and O4": "1 C at 1.23 to 1.24 Å", "S1": "1 C at 1.71 Å and 1 Cu at 2.30 Å (C–S–Cu 105°)", "S2": "1 C at 1.72 Å and 2 Cu at 2.27 and 3.09 Å"}, "shortest_distances_of_other_pairs_Å": {"Cu–C": 3.19, "Cu–Cu": 3.74}, "lowest_mixture_of_other_formulas": [{"formula": "C", "share_of_atoms": 0.311}, {"formula": "H2O", "space_group": "R-3", "share_of_atoms": 0.2, "formation_energy_eV_per_atom": -1.067, "structure_is_from": "the Materials Project"}, {"formula": "NH4B3O5", "space_group": "C2/c", "share_of_atoms": 0.193, "formation_energy_eV_per_atom": -1.793, "structure_is_from": "the Materials Project"}, {"formula": "(NH4)2SO4", "space_group": "Pna2_1", "share_of_atoms": 0.139, "formation_energy_eV_per_atom": -0.92, "structure_is_from": "the Materials Project"}, {"formula": "(NH4)2S5", "space_group": "P2_1/c", "share_of_atoms": 0.083, "formation_energy_eV_per_atom": -0.3, "structure_is_from": "the Materials Project"}, {"formula": "CuS2", "space_group": "Pnnm", "share_of_atoms": 0.067, "formation_energy_eV_per_atom": -0.214, "structure_is_from": "the Materials Project"}, {"formula": "S", "share_of_atoms": 0.007}], "energy_above_that_mixture_meV_per_atom": 224}, "measured": ["Measured at 298 K: a = 3.896 Å, b = 10.119 Å, c = 13.447 Å, α = 100.74°, β = 94.97° and γ = 97.65° (Kara et al., New Journal of Chemistry, 2006; COD 7052291). The relaxed volume is 6.2% smaller. In the measured cell, the relaxed fractional coordinates put every atom but H within 0.10 Å of its measured place, and every H within 0.28 Å. A measured place of H is often rough, above all where it was found with X-rays, which hardly see H and put it too near the atom that it is bonded to.", "Measured: volume 11.39 Å³/atom (298 K, diffraction)."], "notes_on_the_results": {"notes": ["DFT reaches this structure both by itself and after a learned potential has taken the relaxation's first steps. No distortion of lower symmetry was looked for, except any that an order of spins or orbitals brings, so the crystal may be unstable against one.", "The lowest orders that were compared lie within 1 meV per magnetic atom of each other, so in this method the crystal would order only below about 10 K, if at all, unless other pairs of spins couple more strongly.", "Its volume ends 6% smaller than in the measured structure from which it began. The calculation leaves out thermal and zero-point expansion.", "Through its 6 S, Cu shares edges with 2 Cu. That count leaves out N, B, C and O.", "The strongest bonds, judged by their lengths, form separate C₅H₇BO₂N and CuC₄O₄S₄ groups, and the shortest contact between those is H–O at 1.69 Å. Between atoms other than H it is O–O at 2.66 Å.", "The formation energy is relative to N₂ molecules, H₂ molecules, fcc Cu, α-rhombohedral B, graphite, O₂ molecules and orthorhombic S₈.", "The magnetic order is undecided, since the lowest states are too close to rank with confidence.", "The band gap runs from the top of the valence bands at the zone-boundary point k = (0, 0.5, −0.5) in the majority spin to the bottom of the conduction bands at the zone-boundary point k = (−0.5, 0.5, 0.5) in the other. The least direct gap within one spin lies at a point near k = (0.09, 0.39, −0.01). Here k is in the reciprocal axes of the conventional cell."]}, "run_times": {"relaxation_and_ground_state": ["The learned potential PET-MAD, first guess at the structure, which DFT may not use (45 atoms): 22 s on 4 vCPUs (Intel Xeon).", "r²SCAN+rVV10 single point, 19 runs: from 8 s (45 atoms, 28 k-points, spin-polarised, light settings) to 51 s (45 atoms, 128 k-points, spin-polarised) on 16 vCPUs (AMD EPYC), summing to 6.1 min.", "r²SCAN+rVV10 relaxation, 6 runs (spin-polarised): from 22 s (45 atoms, 20 k-points, 8 steps) to 84 s (45 atoms, 42 k-points, 12 steps) on 16 vCPUs (AMD EPYC), summing to 4.8 min.", "r²SCAN+rVV10 single point with band energies, 2 runs (45 atoms, 112 k-points, spin-polarised): 55 s (bands at 160 k-points) and 59 s (bands at 67 k-points) on 16 vCPUs (AMD EPYC).", "Together these used 3.5 vCPU-hours."]}}